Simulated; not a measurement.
{"formula": "AgCrHfS4", "space_group": "Imma", "property": "phonon spectrum", "method": {"name": "harmonic phonons by finite displacements in r²SCAN", "program": "The DFT code for the forces and phonopy 4.13 for the dynamical matrices, with our own scripts for the force constants, their interpolation and the sums", "known_error": "In our tests of r²SCAN on magnetic insulators, mostly with a U, the highest optical frequency at Γ, without any longitudinal shift, was typically 1% from the measured one and at worst 35% (17 crystals), and the entropy, which lacks the spins' part, up to 22% too low (4). Those tests had phonopy's usual interpolation, and not this one, which hasn't been tested against measurement. It's least sure for the softest sound waves, which it can make too stiff or too soft, and so for the displacements, above all in layers, chains or molecules."}, "notes": ["The force constants are from frozen waves at 5 distinct wavevectors, on a superlattice that is at least 14 Å across.", "The LO–TO splitting is from Born charges and ε∞ found by perturbation theory with PBEsol+U, on the crystal as relaxed in PBEsol+U, with a U of 2.8 eV on Cr, so the longitudinal modes and the highest frequency are less sure than the rest.", "The sums over the modes are given whether or not the crystal survives to each temperature, and leave out anharmonicity, thermal expansion and the spins' part.", "An instability between the calculated wavevectors could be missed, as could a weak one to a uniform strain.", "The Debye temperature is that of a Debye spectrum with the same mean frequency, and can lie far from the usual one, which rests on the sound waves.", "Wavevectors q are in the reciprocal axes of the conventional cell.", "The values leave out spin–orbit coupling.", "The remaining notes are on the crystal's structure and ground state.", "r²SCAN can choose the wrong magnetic order, or give one to a crystal that really has none."], "caution": "The crystal's structure or ground state is in some doubt; see the notes after the results.", "values": {"has_imaginary_modes": false, "highest_frequency_cm-1": 381, "optical_frequencies_at_gamma_cm-1": [49, 51, 60, 74, 75, 79, 80, 87, 93, 107, 140, 152, 155, 169, 209, 215, 228, 233, 237, 242, 247, 255, 256, 261, 263, 271, 272, 272, 273, 290, 292, 319, 326, 330, 345, 350, 352, 367, 381], "frequencies_at_zone_boundary_cm-1": {"q = (0, 0, 1)": [28, 44, 50, 61, 63, 71, 73, 78, 90, 97, 103, 106, 143, 155, 160, 167, 172, 190, 218, 229, 232, 244, 244, 251, 254, 258, 258, 265, 268, 271, 279, 287, 309, 312, 322, 323, 328, 335, 353, 354, 357, 368], "q = (1/2, 0, 1/2)": [29, 34, 50, 58, 67, 68, 71, 71, 79, 81, 92, 130, 149, 152, 156, 160, 166, 172, 192, 235, 236, 239, 249, 250, 252, 254, 257, 261, 264, 265, 292, 296, 311, 316, 319, 336, 337, 340, 346, 347, 365, 368], "q = (0, 1/2, 1/2)": [38, 41, 48, 55, 64, 78, 78, 88, 92, 93, 96, 100, 116, 148, 149, 165, 170, 221, 224, 233, 238, 238, 248, 253, 256, 258, 260, 265, 268, 270, 276, 286, 287, 312, 317, 326, 328, 341, 347, 358, 369, 371], "q = (1/2, 1/2, 0)": [49, 49, 51, 51, 72, 72, 86, 86, 92, 92, 102, 102, 151, 151, 152, 152, 168, 168, 230, 230, 246, 246, 251, 251, 253, 253, 259, 259, 266, 266, 292, 292, 310, 310, 324, 324, 337, 337, 348, 348, 362, 362]}, "dispersion_cm-1": {"(ζ, 0, 0)": {"ζ = 0": [0, 0, 0, 49, 51, 60, 75, 75, 79, 80, 87, 98, 107, 140, 152, 155, 172, 209, 215, 228, 233, 242, 247, 250, 255, 256, 261, 263, 271, 272, 272, 290, 292, 295, 319, 330, 337, 345, 350, 352, 367, 381], "ζ = 1/2*": [29, 51, 51, 59, 59, 70, 73, 74, 75, 81, 93, 125, 151, 153, 154, 156, 171, 173, 197, 232, 234, 239, 246, 254, 255, 256, 257, 259, 264, 269, 291, 296, 301, 317, 325, 334, 336, 336, 348, 354, 355, 369], "ζ = 1": [28, 44, 50, 61, 63, 71, 73, 78, 90, 97, 103, 106, 143, 155, 160, 167, 172, 190, 218, 229, 232, 244, 244, 251, 254, 258, 258, 265, 268, 271, 279, 287, 309, 312, 322, 323, 328, 335, 353, 354, 357, 368]}, "(0, ζ, 0)": {"ζ = 0": [0, 0, 0, 49, 60, 62, 74, 75, 79, 80, 87, 93, 107, 140, 152, 169, 181, 215, 228, 229, 233, 237, 242, 247, 255, 256, 263, 271, 272, 272, 273, 288, 290, 292, 319, 326, 330, 345, 350, 354, 367, 381], "ζ = 1/2*": [38, 46, 47, 59, 68, 76, 82, 91, 92, 93, 94, 99, 104, 149, 153, 168, 171, 220, 221, 233, 242, 242, 244, 253, 255, 256, 259, 264, 267, 273, 274, 288, 295, 313, 314, 323, 330, 334, 353, 355, 365, 373], "ζ = 1": [28, 44, 50, 61, 63, 71, 73, 78, 90, 97, 103, 106, 143, 155, 160, 167, 172, 190, 218, 229, 232, 244, 244, 251, 254, 258, 258, 265, 268, 271, 279, 287, 309, 312, 322, 323, 328, 335, 353, 354, 357, 368]}, "(0, 0, ζ)": {"ζ = 0": [0, 0, 0, 49, 51, 60, 74, 77, 79, 80, 87, 93, 114, 140, 155, 169, 175, 209, 215, 228, 236, 237, 242, 247, 255, 256, 261, 266, 272, 272, 273, 290, 292, 295, 319, 326, 330, 350, 350, 352, 368, 381], "ζ = 1/2*": [31, 36, 49, 54, 62, 64, 72, 75, 80, 87, 91, 102, 124, 150, 161, 168, 169, 204, 222, 223, 234, 240, 245, 248, 254, 259, 260, 265, 268, 269, 280, 283, 301, 307, 312, 327, 333, 344, 351, 352, 363, 376], "ζ = 1": [28, 44, 50, 61, 63, 71, 73, 78, 90, 97, 103, 106, 143, 155, 160, 167, 172, 190, 218, 229, 232, 244, 244, 251, 254, 258, 258, 265, 268, 271, 279, 287, 309, 312, 322, 323, 328, 335, 353, 354, 357, 368]}}, "density_of_states": {"bin_width_cm-1": 20, "percent_of_modes": [0, 2, 8, 8, 8, 3, 2, 6, 4, 1, 2, 7, 14, 8, 5, 5, 7, 6, 4, 0]}, "mean_frequency_cm-1": 208, "mean_frequency_by_element_cm-1": {"Ag": 89, "Cr": 214, "Hf": 99, "S": 264}, "debye_temperature_of_the_mean_frequency_K": 400, "widest_gap_cm-1": 0, "zero_point_energy_meV_per_atom": 38.7, "vibrational_free_energy_meV_per_atom": {"50 K": 38, "100 K": 34, "200 K": 17, "298 K": -10, "600 K": -134, "1000 K": -357}, "vibrational_entropy_J_per_K_mol_atoms": {"50 K": 3.8, "100 K": 10.3, "200 K": 22.0, "298 K": 30.6, "600 K": 47.1, "1000 K": 59.6}, "isochoric_heat_capacity_J_per_K_mol_atoms": {"50 K": 6.2, "100 K": 13.0, "200 K": 20.2, "298 K": 22.6, "600 K": 24.3, "1000 K": 24.7}, "isochoric_specific_heat_at_298_K_J_per_g_K": 0.339, "mean_on_site_force_constant_N_per_m": {"Ag": 66, "Cr": 159, "Hf": 156, "S": 142}, "rms_displacement_along_one_axis_at_298_K_Å": {"Ag": 0.119, "Cr": 0.084, "Hf": 0.103, "S": 0.091}, "rms_displacement_along_one_axis_at_0_K_Å": {"Ag": 0.046, "Cr": 0.043, "Hf": 0.037, "S": 0.049}, "rms_displacement_by_axis_at_298_K_Å": {"Ag": {"a": 0.122, "b": 0.111, "c": 0.124}, "Cr": {"a": 0.081, "b": 0.085, "c": 0.086}, "Hf": {"a": 0.112, "b": 0.095, "c": 0.102}, "S": {"a": 0.089, "b": 0.092, "c": 0.092}}}, "structure": {"cell": {"a": 7.363, "b": 7.47, "c": 10.381}, "sites": [["Ag", "4e", 0, 0.25, 0.6371], ["Cr", "4c", 0.25, 0.25, 0.25], ["Hf", "4a", 0, 0, 0], ["S", "8h", 0, 0.0348, 0.2436], ["S", "8i", 0.2352, 0.25, 0.0132]], "relaxed_in": "r²SCAN", "starting_structure": "a calculated one from the Materials Project"}, "ground_state": {"method": "r²SCAN", "program": "dft", "energy_above_hull_meV_per_atom": 3, "magnetic_order": "antiferromagnetic"}, "notes_on_the_results": {"notes": ["For the interpolation, each force constant, apart from the dipoles' part, which is summed by Ewald's method, is shared among its pair's periodic images, with weights that fall as the seventh power of their distance, and the shares are then adjusted to meet Born and Huang's conditions of rotational invariance and zero stress. That leaves the modes at the superlattice's own wavevectors as they were calculated.", "The optical frequencies at Γ are without the shift of the longitudinal modes, which takes none above the highest.", "The zone's boundary is listed only where a wave doubles the cell. The softest mode there has 79% of its kinetic energy on Hf and 16% on S, and moves the atoms mostly along b. Hf moves furthest.", "The spectrum has no gap wider than 6 cm⁻¹.", "The forces are those of its calculated antiferromagnetic order at 0 K.", "The dispersion's lines are in the reciprocal axes of the conventional cell, and run from Γ up to the wave that doubles the primitive cell. A point with * is interpolated, which is least sure for the lowest branches, and can make a real mode imaginary, or an imaginary one real. At ζ = 0 the longitudinal modes have their shift for that direction.", "The remaining notes are on the crystal's structure and ground state.", "Learned potentials relaxed some other structures of this formula and put them higher, and DFT didn't calculate them, so one may still be lower.", "Without a U, the gap in r²SCAN of a compound with moments on an open d shell can be several times too narrow."]}, "run_times": {"this_property": ["r²SCAN single point, 65 runs (spin-polarised): from 56 s (28 atoms, 64 k-points) to 6.7 min (56 atoms, 32 k-points) on 16 vCPUs, summing to 2.4 h.", "PBEsol+U single point (28 atoms, 3×3×3 k-mesh, spin-polarised): 27 s on 4 vCPUs (AMD EPYC).", "PBEsol+U single point, 2 runs (28 atoms, spin-polarised): 25 s (72 k-points) and 35 s (128 k-points) on 16 vCPUs.", "PBEsol+U relaxation (28 atoms, 36 k-points, spin-polarised, 6 steps): 60 s on 16 vCPUs (Intel Xeon).", "PBEsol+U single point with band energies, 2 runs (28 atoms, 72 k-points, spin-polarised): 19 s (bands at 4 k-points) and 73 s (bands at 72 k-points) on 16 vCPUs (AMD EPYC).", "PBEsol+U DFPT permittivity and Born charges with their ground state (28 atoms, 72 k-points, further k-points of its own for the field's response, spin-polarised): 7.4 min on 16 vCPUs (AMD EPYC).", "phonopy, phonon spectrum and thermal properties from given force constants (14 atoms): 5 s on 4 vCPUs (AMD EPYC).", "phonopy, phonon spectrum and thermal properties from given force constants (14 atoms): 26 s on 1 vCPU (Intel Xeon).", "phonopy, phonon density of states from given force constants (14 atoms): 10 s on 1 vCPU (Intel Xeon).", "phonopy, phonon dispersion from given force constants (14 atoms): 1 s on 1 vCPU (Intel Xeon).", "Together these used 41 vCPU-hours."]}}